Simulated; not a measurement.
{"material": "La₃In on F-terminated diamond(001)", "family": "contacts to diamond", "design": {"semiconductor": "diamond", "face": "(001)", "contact": "La3In", "termination": "F"}, "name": "La₃In on F-terminated diamond(001)", "semiconductor": "diamond", "semiconductor_face": "(001)", "contact": "La3In", "contact_structure": "relaxed from COD 1538828", "contact_space_group": "Pm-3m", "spin": "none, so any magnetic order is left out", "terminating_element": "F", "segregated_element": null, "method": "Periodic cells of alternating semiconductor and contact, each with two interfaces and its own orientation of the contact, which takes the strain. The learned potential PET-MAD chose each cell's endings and arrangement. Our DFT code then relaxed all but the semiconductor's middle in r²SCAN (PAW, 480 eV). A barrier joins r²SCAN's Fermi level to the bulk's HSE06 band edges through the electrostatic potential in that middle, with spin–orbit coupling in the valence edge. It and the interface energy are means of the cell's two interfaces. The interface energy is against the bulk semiconductor and the strained contact, whose strain energy is the learned potential's, at the chemical potentials given, which are in the middle of any range that is left free, and against the pure element for any added atoms. That with no reservoir has each cell at the potentials that favour it least, of those that the two crystals allow. A relaxation has settled once its forces are under 0.12 eV/Å and the next step promises under 0.03 eV, or once they are under 0.35 eV/Å and two steps have gained under 0.03 eV.", "check_against_measurements": {"summary": "This method failed its comparison with measurements on such contacts. Against published hole barriers of 38 contacts on bare or terminated diamond, it was 0.62 eV off (root mean square), and 0.31 eV too high on average. The difference between two contacts or terminations was 0.66 eV off, which ties with the 0.67 eV of predicting none. Compounds and interface energies are unchecked. That comparison came before terminated faces were made to keep their order, and a rerun of most of those cases was no better. The calculated gap is 5.30 eV, against a measured 5.47 (as quoted by Baumann and Nemanich, Journal of Applied Physics 83, 2072, 1998). So these values are this method's, and aren't known to be a real contact's.", "properties": {}}, "notes": ["with one cell, the barrier is that of the arrangement found, and another search could give a different one", "the interface energy includes the added atoms' binding, against their own gas or crystal, so it can be negative", "every interface is clean and at 0 K; the search lets the outer 3 to 4 Å of each crystal mix, which for a reactive metal can take up most or all of the contact, as that may be only 11 Å thick", "the search is short and can miss the lowest arrangement, and the barriers have no image lowering or band bending", "the k-mesh is shifted to leave out the zone's centre, so states at a band's very edge aren't sampled; a negative barrier means that the Fermi level lies in the band, and its size is rough", "VASP supplied the band edges' small steps from the k-mesh to the true extrema, and the spin–orbit shift", "each face has one terminating atom for each of its outer atoms, and the search favoured arrangements that keep that layer on it under the contact"], "electron_barrier_eV": 0.39, "hole_barrier_eV": 4.91, "hse06_band_gap_eV": 5.3, "interface_energy_J_per_m2": -3.7, "interface_energy_with_no_reservoir_J_per_m2": -3.54, "values_are": "means over the cells", "cells_without_a_result": 0, "barrier_standard_error_eV": 0.23, "barrier_standard_error_is": "from the 0.23 eV by which such a contact's cells usually scatter", "chemical_potentials_against_the_elements_eV": {"C": 0.0, "La": -0.26, "In": -0.79}, "cells": [{"contact_face": "(100)", "contact_strains_percent": [-0.8, -0.8], "area_angstrom2": 25.4, "formula": "C88F8In4La10", "electron_barrier_eV": 0.39, "hole_barrier_eV": 4.91, "interface_energy_J_per_m2": -3.7, "k_mesh": [6, 6, 1], "largest_force_eV_per_angstrom": 0.185, "relaxation_settled": true, "thickest_mixed_layer_angstrom": 0.0, "contact_atoms": 14, "contact_atoms_over_3.6_angstrom_from_the_semiconductors": 14, "structure_from_the_learned_potential": {"lattice_angstrom": [[5.035, 0.0, 0.0], [0.0, 5.035, 0.0], [-1.241, 0.002, 42.115]], "species": ["La", "La", "In", "La", "F", "F", "F", "F", "C", "C", "C", "C", "C", "C", "C", "C", "C", "C", "C", "C", "C", "C", "C", "C", "C", "C", "C", "C", "C", "C", "C", "C", "C", "C", "C", "C", "C", "C", "C", "C", "C", "C", "C", "C", "C", "C", "C", "C", "C", "C", "C", "C", "C", "C", "C", "C", "C", "C", "C", "C", "C", "C", "C", "C", "C", "C", "C", "C", "C", "C", "C", "C", "C", "C", "C", "C", "C", "C", "C", "C", "C", "C", "C", "C", "C", "C", "C", "C", "C", "C", "C", "C", "C", "C", "C", "C", "F", "F", "F", "F", "La", "In", "La", "La", "In", "La", "La", "La", "In", "La"], "cartesian_positions_angstrom": [[1.251, 2.537, -16.261], [3.766, 0.02, -16.257], [1.246, 0.024, -14.092], [3.77, 2.527, -13.092], [2.518, 1.257, -11.007], [5.035, 1.263, -11.011], [2.524, 3.774, -11.003], [5.043, 3.766, -11.006], [5.034, 3.318, -9.682], [2.515, 3.321, -9.679], [2.519, 1.714, -9.683], [5.037, 1.713, -9.687], [1.258, 3.708, -8.912], [1.258, 1.328, -8.915], [3.779, 1.331, -8.916], [3.777, 3.706, -8.913], [1.263, 5.034, -8.091], [3.774, 5.036, -8.093], [1.262, 2.515, -7.916], [3.775, 2.52, -7.921], [2.516, -0.003, -7.165], [5.035, 5.036, -7.169], [0.001, 2.517, -7.067], [2.52, 2.521, -7.065], [5.036, 1.244, -6.229], [5.034, 3.79, -6.231], [2.518, 3.792, -6.225], [2.52, 1.245, -6.223], [3.78, 1.246, -5.337], [3.776, 3.791, -5.336], [1.26, 3.79, -5.338], [1.257, 1.248, -5.337], [3.777, 2.518, -4.452], [1.26, 2.52, -4.454], [3.775, 5.038, -4.446], [1.259, 5.034, -4.444], [2.518, 2.518, -3.561], [2.518, 0.0, -3.561], [0.0, 2.518, -3.561], [0.0, 0.0, -3.561], [2.518, 3.777, -2.67], [2.518, 1.259, -2.67], [0.0, 3.777, -2.67], [0.0, 1.259, -2.67], [3.777, 1.259, -1.78], [3.777, 3.777, -1.78], [1.259, 1.259, -1.78], [1.259, 3.777, -1.78], [3.777, 2.518, -0.89], [3.777, 5.036, -0.89], [1.259, 2.518, -0.89], [1.259, 5.036, -0.89], [0.0, 0.0, 0.0], [0.0, 2.518, 0.0], [2.518, 0.0, 0.0], [2.518, 2.518, 0.0], [0.0, 1.259, 0.89], [0.0, 3.777, 0.89], [2.518, 1.259, 0.89], [2.518, 3.777, 0.89], [1.259, 3.777, 1.78], [1.259, 1.259, 1.78], [3.777, 3.777, 1.78], [3.777, 1.259, 1.78], [1.259, 0.0, 2.67], [1.259, 2.518, 2.67], [3.777, 0.0, 2.67], [3.777, 2.518, 2.67], [2.518, 2.518, 3.561], [2.518, 0.0, 3.561], [5.036, 2.518, 3.561], [5.036, 0.0, 3.561], [-0.004, 3.788, 4.448], [5.033, 1.248, 4.451], [2.516, 1.244, 4.451], [2.518, 3.791, 4.451], [1.257, 3.789, 5.334], [3.774, 1.242, 5.341], [3.775, 3.791, 5.34], [1.259, 1.243, 5.339], [1.255, 2.515, 6.175], [3.776, 2.52, 6.18], [1.258, 5.033, 6.278], [3.776, -0.002, 6.286], [2.516, 2.521, 7.033], [5.034, 2.516, 7.037], [2.515, 5.036, 7.206], [-0.001, 5.031, 7.211], [2.516, 1.331, 8.021], [2.518, 3.708, 8.025], [-0.005, 3.702, 8.029], [-0.002, 1.329, 8.027], [1.259, 1.716, 8.79], [3.774, 3.319, 8.798], [1.257, 3.32, 8.796], [3.774, 1.715, 8.793], [1.259, 1.269, 10.117], [1.263, 3.776, 10.118], [3.778, 3.774, 10.122], [3.773, 1.264, 10.12], [2.518, 2.527, 12.212], [5.023, 0.025, 13.236], [0.017, 2.541, 15.407], [2.504, 0.008, 15.412], [0.018, 0.017, 18.022], [2.547, 2.526, 18.077], [0.016, 2.544, 20.633], [2.531, 0.026, 20.635], [0.014, 0.024, 23.242], [2.534, 2.539, 23.188]]}, "structure_relaxed_in_r2scan": {"lattice_angstrom": [[5.035, 0.0, 0.0], [0.0, 5.035, 0.0], [-1.226, 0.008, 42.598]], "species": ["La", "La", "In", "La", "F", "F", "F", "F", "C", "C", "C", "C", "C", "C", "C", "C", "C", "C", "C", "C", "C", "C", "C", "C", "C", "C", "C", "C", "C", "C", "C", "C", "C", "C", "C", "C", "C", "C", "C", "C", "C", "C", "C", "C", "C", "C", "C", "C", "C", "C", "C", "C", "C", "C", "C", "C", "C", "C", "C", "C", "C", "C", "C", "C", "C", "C", "C", "C", "C", "C", "C", "C", "C", "C", "C", "C", "C", "C", "C", "C", "C", "C", "C", "C", "C", "C", "C", "C", "C", "C", "C", "C", "C", "C", "C", "C", "F", "F", "F", "F", "La", "In", "La", "La", "In", "La", "La", "La", "In", "La"], "cartesian_positions_angstrom": [[1.237, 2.526, -16.718], [3.755, 0.009, -16.71], [1.238, 0.007, -14.466], [3.755, 2.525, -13.859], [2.522, 1.251, -10.981], [5.03, 1.26, -10.983], [2.519, 3.787, -10.982], [5.032, 3.776, -10.982], [5.037, 3.32, -9.698], [2.521, 3.323, -9.701], [2.52, 1.715, -9.699], [5.034, 1.714, -9.699], [1.262, 3.696, -8.906], [1.259, 1.34, -8.908], [3.776, 1.339, -8.903], [3.778, 3.696, -8.904], [1.26, 5.036, -8.098], [3.777, 5.035, -8.096], [1.259, 2.518, -7.918], [3.776, 2.518, -7.917], [2.518, 0.001, -7.171], [5.036, 5.034, -7.172], [0.0, 2.517, -7.066], [2.518, 2.518, -7.064], [5.038, 1.243, -6.231], [5.035, 3.79, -6.229], [2.516, 3.792, -6.228], [2.52, 1.245, -6.228], [3.779, 1.245, -5.34], [3.776, 3.79, -5.339], [1.257, 3.791, -5.338], [1.26, 1.245, -5.339], [3.776, 2.517, -4.456], [1.259, 2.517, -4.455], [3.777, 5.035, -4.446], [1.259, 5.036, -4.446], [2.518, 2.518, -3.561], [2.518, 0.0, -3.561], [0.0, 2.518, -3.561], [0.0, 0.0, -3.561], [2.518, 3.777, -2.67], [2.518, 1.259, -2.67], [0.0, 3.777, -2.67], [0.0, 1.259, -2.67], [3.777, 1.259, -1.78], [3.777, 3.777, -1.78], [1.259, 1.259, -1.78], [1.259, 3.777, -1.78], [3.777, 2.518, -0.89], [3.777, 5.036, -0.89], [1.259, 2.518, -0.89], [1.259, 5.036, -0.89], [0.0, 0.0, 0.0], [0.0, 2.518, 0.0], [2.518, 0.0, 0.0], [2.518, 2.518, 0.0], [0.0, 1.259, 0.89], [0.0, 3.777, 0.89], [2.518, 1.259, 0.89], [2.518, 3.777, 0.89], [1.259, 3.777, 1.78], [1.259, 1.259, 1.78], [3.777, 3.777, 1.78], [3.777, 1.259, 1.78], [1.259, 0.0, 2.67], [1.259, 2.518, 2.67], [3.777, 0.0, 2.67], [3.777, 2.518, 2.67], [2.518, 2.518, 3.561], [2.518, 0.0, 3.561], [5.036, 2.518, 3.561], [5.036, 0.0, 3.561], [-0.0, 3.789, 4.45], [5.036, 1.246, 4.45], [2.519, 1.246, 4.448], [2.518, 3.789, 4.449], [1.259, 3.79, 5.341], [3.777, 1.246, 5.34], [3.776, 3.788, 5.341], [1.261, 1.247, 5.339], [1.259, 2.518, 6.176], [3.777, 2.516, 6.177], [1.26, 5.037, 6.28], [3.778, -0.0, 6.281], [2.518, 2.516, 7.027], [5.036, 2.517, 7.029], [2.519, 5.035, 7.207], [0.001, 5.037, 7.208], [2.518, 1.338, 8.014], [2.519, 3.695, 8.012], [0.001, 3.698, 8.015], [-0.0, 1.339, 8.018], [1.261, 1.716, 8.806], [3.776, 3.323, 8.804], [1.261, 3.321, 8.803], [3.774, 1.717, 8.805], [1.264, 1.257, 10.096], [1.258, 3.776, 10.095], [3.78, 3.781, 10.095], [3.771, 1.253, 10.094], [2.528, 2.532, 12.719], [5.045, 0.015, 13.431], [0.01, 2.532, 15.658], [2.528, 0.015, 15.65], [0.011, 0.016, 18.226], [2.528, 2.534, 18.349], [0.011, 2.534, 20.758], [2.53, 0.017, 20.758], [0.011, 0.017, 23.294], [2.529, 2.534, 23.172]]}}], "notes_on_the_results": {"notes": ["the search could add or remove atoms at the chemical potentials given, as if from a reservoir, and the interface energy includes what that gained; had the two crystals been their only source, with pure elements left over, the same cells would give −3.54 J/m², or less if those elements reacted in turn"]}, "run_times": ["structure search with the learned potential PET-MAD (110 atoms): 691 s on 16 vCPUs (AMD EPYC).", "r²SCAN relaxation in our DFT code (110 atoms): 183 s on 16 vCPUs (AMD EPYC).", "r²SCAN single point in our DFT code (110 atoms): 237 s on 16 vCPUs (AMD EPYC)."]}